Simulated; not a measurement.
{"formula": "ScNiZn", "space_group": "Cmcm", "property": "optical response and colour of a metal", "method": {"name": "r²SCAN", "program": "dft", "known_error": "In our tests on 21 metals, its reflectance near 633 nm missed the measured one by 4 percentage points in the median, but by 19 to 28 in copper, TiN and AuAl₂, and in an earlier test by 38 in VN."}, "notes": ["The spectrum is that of independent particles, without local fields or spin–orbit coupling. The free electrons' damping isn't calculated, but taken as 0.1 eV. The transitions between bands are smeared by 0.1 eV, and their lifetimes, which would smooth peaks and dips, are left out.", "A reflectance is a flat surface's at normal incidence, and the colour is that of its mirror reflection in daylight. They and ε are means over polarisations. The film is free-standing and has that mean ε, and the sunlight is AM1.5G. The sphere is far smaller than the wavelength, and a value for a range is a mean over photon energy. The dip is the lowest clear local minimum from 390 to 750 nm, and its place is only rough.", "The lowest plasmon is taken as the first energy at which ε₁ rises through zero with an ε₂ under 2, or under 5 if that zero is sharp. The strongest peak of energy loss can lie far higher. Over 8 eV ε₁ often grazes zero, so the plasmon can be many eV wide, and another zero could have counted. Its energy hasn't been tested against measurement."], "values": {"unscreened_plasma_energy_of_free_electrons_eV": 4.82, "least_unscreened_plasma_energy_over_polarisations_eV": 4.28, "polarisation_of_plasmon_and_onset": "along a", "lowest_plasmon_eV": 13.58, "interband_onset_eV": null, "reflectance_percent": {"450 nm": 50, "550 nm": 49, "633 nm": 53, "650 nm": 55}, "permittivity_at_633_nm": {"ε1": -3.2, "ε2": 14}, "dip_in_reflectance": {"wavelength_nm": 420, "reflectance_percent": 47}, "interband_ε2": {"0.5 eV": 53, "0.75 eV": 35, "1 eV": 30, "1.25 eV": 21, "1.5 eV": 21, "2 eV": 13, "3 eV": 13, "5 eV": 7.9}, "plasmonic_quality_−ε1/ε2_at_633_nm": 0.23, "colour_CIELAB": {"L*": 76, "a*": 2, "b*": 0, "C*": 2}, "sunlight_absorbed_by_an_opaque_piece_percent": 39, "daylight_through_a_10_nm_film_percent": 30, "width_of_hyperbolic_range_eV": 0.0, "absorption_of_a_small_sphere_in_water_um2_per_um3": {"400 to 700 nm": 19, "700 to 1350 nm": 6.1}, "mean_interband_ε2_from_800_to_2500_nm": 30}, "structure": {"cell": {"a": 4.041, "b": 8.914, "c": 5.082}, "sites": [["Sc", "4c", 0, 0.2943, 0.25], ["Ni", "4c", 0, 0.5894, 0.25], ["Zn", "4a", 0, 0, 0]], "relaxed_in": "r²SCAN", "starting_structure": "a calculated one, made by putting other elements into a structure from the Materials Project or the Crystallography Open Database and relaxing it with the learned potential PET-OMat"}, "ground_state": {"method": "r²SCAN", "program": "dft", "energy_above_hull_meV_per_atom": 0, "magnetic_order": "none"}, "notes_on_the_results": {"notes": ["The free electrons' plasma energy is 4.82 eV (5.7 along a, 4.3 along b and 4.3 along c). The plasmon is given for light polarised along a, where the crystal conducts best. That polarisation's ε₁ first rises through zero at 2.15 eV, but with an ε₂ of 9.9 that is too damped to count as a plasmon. The lowest zero that is sharp, or has little loss, is the plasmon at 13.58 eV.", "For light polarised along a, the ε₂ of the transitions between bands is already over 1 at 0.3 eV, the lowest energy that is looked at, so no onset is given. A clear window, in which it stays under 1 just above the plasmon, is looked for only where the plasmon lies under 5 eV.", "At 633 nm, depending on the polarisation, it reflects 49% along a, 51% along b and 59% along c, a contrast of 10 points.", "The absorption of a small sphere of it in water has no strong, clear peak between 0.5 and 5 eV, but rises to 64 μm² per μm³ by 5 eV. The sphere's plasmon needs ε₁ near −3.5 and a small ε₂.", "From 2.01 eV to 2.69 eV, ε₁ is negative for one polarisation and positive for another, and that is the widest of several such stretches. But to count as hyperbolic it has to be larger in size than ε₂ in both, and no such range is 0.05 eV wide. Within that stretch it comes nearest at 2.50 eV, where ε is 3.5 + 14i along a, −2.6 + 15i along b and −4.0 + 15i along c."]}, "run_times": {"this_property": ["r²SCAN single point with independent-particle optics (6 atoms, 672 k-points, 49 empty bands): 13 min on 4 vCPUs (AMD EPYC)."]}}